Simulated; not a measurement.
{"formula": "CsRu(SO4)2", "space_group": "C2/m", "property": "relaxed structure and formation energy", "method": {"name": "r²SCAN", "program": "dft", "known_error": "On oxides and halides in our tests, it missed measured formation enthalpies by 0.07 eV per atom and volumes by 1% on average. Its competing phases and elements may have used any of our builds. Put on one zero, their energies agreed within 0.13 meV per atom in nine of ten, but about one magnetic run in fifty ended in another state."}, "notes": ["A learned potential took the relaxation's first steps, and DFT finished it. No distortion of lower symmetry was looked for, except any that an order of spins or orbitals brings, so the crystal may be unstable against one.", "The hull is built from a list of measured and predicted phases of these elements, in the same method. Most of those were relaxed by a learned potential and then loosely by DFT, which in a few left the potential's cell as it was.", "In our tests the cohesive energies of 22 transition metals missed by 0.4 eV per atom on average, and a compound carries its elements' errors in proportion.", "A label such as O1 counts that element's sites, in the structure's order.", "The formation energy is relative to bcc Cs, hcp Ru, orthorhombic S₈ and O₂ molecules.", "Our list of phases has no other structure of this formula, so none was compared.", "Its gap is called direct or indirect in the zone of the magnetic cell, which is twice as large as the crystal's primitive cell and folds its bands.", "The calculation leaves out spin–orbit coupling, which is strong on Ru, and can change or remove the moments, and with them the order and any gap.", "r²SCAN can choose the wrong magnetic order, or give one to a crystal that really has none."], "caution": "Some of these results are doubtful; see the notes after them.", "structure": {"cell": {"a": 8.177, "b": 5.218, "c": 8.652, "beta": 96.27}, "sites": [["Cs", "2a", 0, 0, 0], ["Ru", "2c", 0, 0, 0.5], ["S", "4i", 0.38, 0, 0.6783], ["O", "4i", 0.2536, 0, 0.5442], ["O", "4i", 0.3205, 0, 0.8299], ["O", "8j", 0.0098, 0.2696, 0.3318]], "relaxed_in": "r²SCAN", "before_relaxation": {"source": "a calculated one from the Open Quantum Materials Database", "space_group": "C2/m", "cell": {"a": 8.102, "b": 5.215, "c": 8.389, "beta": 96.43}, "sites": [["Cs", "2a", 0, 0, 0], ["Ru", "2c", 0, 0, 0.5], ["S", "4i", 0.3788, 0, 0.6853], ["O", "4i", 0.2539, 0, 0.5423], ["O", "4i", 0.3148, 0, 0.8403], ["O", "8j", 0.0102, 0.2679, 0.3235]]}}, "values": {"formation_energy_eV_per_atom": -1.503, "energy_above_hull_meV_per_atom": 0, "cohesive_energy_eV_per_atom": 4.47, "band_gap_eV": 0.76, "gap_is_direct": true, "least_direct_gap_eV": 0.76, "density_g_per_cm3": 3.86, "volume_Å3_per_atom": 15.29, "magnetic_order": "antiferromagnetic", "kind_of_order_is_decided_in_this_method": true, "net_moment_μB_per_formula_unit": 0.0, "dimensions_of_bonding": 3, "is_polar": false, "nearest_neighbours_Å": {"S–O": 1.45, "Ru–O": 2.03, "Cs–O": 3.14}, "neighbours": {"Cs": "10 O (2 at 3.14, 4 at 3.19 and 4 at 3.26 Å)", "Ru": "6 O (4 at 2.03 and 2 at 2.07 Å) [RuO₆ octahedron]", "S": "4 O (1 at 1.45, 1 at 1.47 and 2 at 1.51 Å)", "O1": "1 S at 1.47 Å and 1 Ru at 2.07 Å (S–O–Ru 139°)", "O2": "1 S at 1.45 Å and 3 Cs (1 at 3.14 and 2 at 3.26 Å)", "O3": "1 S at 1.51 Å, 1 Ru at 2.03 Å (S–O–Ru 132°) and 1 Cs at 3.19 Å"}, "lowest_mixture_of_other_formulas": [{"formula": "RuO(SO4)", "space_group": "C2/c", "share_of_atoms": 0.51, "formation_energy_eV_per_atom": -1.216, "structure_is_from": "our own calculations"}, {"formula": "Cs2S2O7", "space_group": "P-1", "share_of_atoms": 0.458, "formation_energy_eV_per_atom": -1.809, "structure_is_by_analogy": true}, {"formula": "RuO2", "space_group": "P4_2/mnm", "share_of_atoms": 0.016, "formation_energy_eV_per_atom": -1.193, "structure_is_from": "the Materials Project"}, {"formula": "RuS2", "space_group": "Pa-3", "share_of_atoms": 0.016, "formation_energy_eV_per_atom": -0.703, "structure_is_from": "the Materials Project"}], "energy_above_that_mixture_meV_per_atom": -24}, "notes_on_the_results": {"notes": ["Through its 6 O, Ru shares corners with 6 S. Through its 4 O, S shares corners with 3 Ru. That count leaves out Cs.", "The relaxed crystal is itself among the listed phases, one from OQMD.", "Without a U, the gap in r²SCAN of a compound with moments on an open d shell can be several times too narrow."]}, "run_times": {"relaxation_and_ground_state": ["The learned potential PET-MAD, first guess at the structure, which DFT may not use (12 atoms): 10 s on 4 vCPUs (Intel Xeon).", "r²SCAN single point, 6 runs (12 atoms): from 7 s (108 k-points, light settings) to 17 s (108 k-points, spin-polarised, light settings) on 4 vCPUs, summing to 78 s.", "r²SCAN single point, 8 runs (spin-polarised): from 7 s (24 atoms, 60 k-points, light settings) to 30 s (24 atoms, 128 k-points) on 16 vCPUs, summing to 1.9 min.", "r²SCAN relaxation, 2 runs (spin-polarised): 14 s (12 atoms, 108 k-points, 8 steps) and 17 s (24 atoms, 54 k-points, 4 steps) on 16 vCPUs (AMD EPYC).", "r²SCAN single point with band energies, 3 runs (24 atoms, 128 k-points, spin-polarised): from 36 s (bands at 69 k-points) to 65 s (bands at 15 k-points) on 16 vCPUs, summing to 2.6 min.", "Together these used 86 vCPU-minutes."]}}